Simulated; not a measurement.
{"material": "amorphous As₁₄Se₅₉Te₂₇", "family": "infrared chalcogenide glasses", "design": {"base": "Se", "second": "As", "second_percent": 14, "third": "Te", "third_percent": 27, "fourth": null, "fourth_percent": 0}, "nominal_atomic_percent": {"As": 14.0, "Se": 59.0, "Te": 27.0}, "method": "One cell of this glass. A learned potential (a NEP) made a melt of about 100 atoms at 1400 K. The DFT code then cooled it on r²SCAN+rVV10's own forces, from 1200 to 300 K at 14 K/ps under 0.3 GPa, at Γ, with large-core PAW datasets, a cutoff of 300 eV, a smearing of 0.15 eV, steps of 10 fs and a loose convergence of the electrons. It then relaxed the atoms and the volume at 0 K, with its usual datasets. One cell's values scatter about the glass's. The load was chosen to bring six trial glasses near their measured densities when a learned potential cooled them. So fast a quench leaves more disorder than a real glass has, and the composition may really crystallise or unmix. The DFT code calculated the cells in r²SCAN+rVV10 at Γ, without spin. A cell counts as relaxed if no force is over 0.15 eV/Å. A learned potential proposes how the ions follow a strain or a field, and directions in which it slides are pinned. That can leave one cell's modulus a fifth too high. The moduli are Voigt's averages, an upper bound. Neighbours are counted within 0.4 Å of the sum of their covalent radii but not across four-membered rings, and their means are over the atoms. The mean bond length averages each kind of bond's median. The formation energy is from the elements' crystals, in the same build and at the same cutoff but on their own k-meshes, with no correction. The electrons' responses are plain r²SCAN's. ε∞ and the Born charges are by perturbation theory, on a shifted 2×2×2 mesh. The spectrum is the DFT code's, of independent electrons on a 2×2×2 mesh, with the empty bands raised by HSE06's shift. Tauc's line is fitted where α is 100,000 to 400,000 per cm. The index is at 1550 nm, from that spectrum alone. The index leaves out the defects' absorption, below the Tauc gap or under 0.25 eV in r²SCAN. From that cut up to the foot of the range of Tauc's fit, or to 0.2 eV above the cut if that is higher, ε₂ is capped by a curve of Tauc's form, (1 − cut/E)², which is scaled to meet the spectrum there, so that ε₂ falls to zero with no step. That shape is a choice. The cut, and the share of ε₂ that the cap keeps, are the whole glass's. A nearly gapless cell's index can be a fifth from the others'. In plain r²SCAN this cell's gap is 0.89 eV at Γ, but 0.83 eV on the spectrum's mesh, so a gap at Γ overstates its band gap.", "check_against_measurements": "None of these values has been checked against measurements.", "atoms_in_the_cell": {"As": 14, "Se": 59, "Te": 27}, "density_g_per_cm3": 4.759, "youngs_modulus_gpa": null, "mean_coordination": 2.14, "mean_bond_length_angstrom": 2.489, "formation_energy_ev_per_atom": 0.05, "static_dielectric_constant": 13.648, "refractive_index": 3.072, "tauc_gap_ev": 1.284, "bulk_modulus_gpa": null, "shear_modulus_gpa": null, "electronic_dielectric_constant": 9.448, "hse06_gap_between_levels_at_gamma_ev": 1.31, "failures": [], "structure_relaxed_by_dft": {"cubic_cell_side_angstrom": 14.727, "positions_angstrom": {"As": [[1.418, 5.04, 6.052], [4.083, 10.688, 5.759], [12.372, 2.673, 13.965], [4.41, 7.485, 7.174], [3.884, 4.651, 12.78], [8.358, 12.065, 11.902], [2.647, 1.294, 13.689], [1.598, 7.341, 2.509], [11.982, 0.211, 14.01], [9.649, 5.721, 7.44], [6.235, 7.923, 14.581], [9.844, 11.68, 2.629], [11.266, 13.91, 10.662], [11.39, 3.166, 9.943]], "Se": [[4.878, 0.515, 13.134], [7.433, 9.856, 4.596], [8.09, 6.976, 8.799], [2.675, 14.574, 2.894], [13.945, 14.013, 0.426], [12.466, 10.964, 14.652], [6.153, 0.33, 9.81], [4.608, 9.044, 13.174], [12.467, 6.483, 0.135], [9.797, 8.279, 0.319], [6.221, 4.04, 12.631], [5.269, 14.088, 0.432], [1.393, 6.585, 0.238], [6.174, 3.962, 5.524], [14.62, 2.829, 0.282], [3.575, 5.236, 7.164], [10.714, 13.8, 3.386], [6.465, 4.563, 0.252], [9.4, 8.831, 9.451], [0.844, 3.231, 7.575], [9.567, 12.372, 9.813], [3.436, 8.451, 5.184], [2.749, 8.551, 8.607], [5.009, 8.358, 1.89], [13.091, 12.342, 11.135], [10.352, 12.064, 0.244], [12.058, 14.66, 8.469], [1.458, 5.883, 10.432], [3.497, 10.731, 8.199], [0.818, 14.567, 9.359], [8.063, 2.558, 5.33], [3.816, 13.995, 6.657], [9.892, 3.087, 11.891], [7.929, 9.619, 14.523], [3.815, 6.013, 10.763], [3.124, 2.845, 0.8], [2.8, 2.742, 11.756], [1.002, 11.744, 6.609], [11.5, 12.861, 7.041], [4.819, 11.709, 14.406], [2.784, 13.788, 10.362], [14.248, 7.97, 14.607], [9.622, 4.667, 2.809], [12.742, 3.473, 3.366], [11.599, 10.157, 3.163], [14.309, 11.259, 8.412], [6.289, 10.327, 6.655], [13.289, 5.377, 4.739], [8.197, 14.413, 12.599], [8.579, 2.561, 3.004], [13.971, 7.081, 3.315], [10.004, 8.382, 2.698], [11.808, 6.426, 12.496], [6.582, 13.546, 3.609], [5.898, 9.209, 11.169], [14.406, 1.096, 1.825], [8.316, 3.123, 8.423], [1.961, 3.658, 4.13], [10.998, 1.581, 0.929]], "Te": [[9.483, 5.497, 12.594], [8.579, 0.581, 9.041], [4.789, 1.693, 8.169], [3.395, 5.532, 3.185], [7.943, 14.135, 0.383], [0.155, 1.318, 6.025], [9.504, 13.674, 5.629], [14.252, 0.737, 11.395], [6.123, 3.987, 9.382], [13.667, 8.779, 8.674], [10.939, 7.627, 6.082], [13.814, 3.406, 11.026], [7.071, 6.357, 5.369], [14.214, 12.617, 4.628], [12.297, 2.052, 5.395], [5.836, 10.746, 2.803], [1.73, 12.249, 3.103], [2.081, 11.54, 11.406], [2.294, 12.043, 14.056], [0.095, 7.976, 11.065], [6.111, 11.65, 10.561], [4.725, 0.241, 4.567], [7.598, 6.24, 2.683], [12.096, 10.296, 12.243], [9.678, 9.821, 7.141], [11.694, 5.611, 9.122], [5.544, 2.565, 1.55]]}}, "notes_on_the_results": {"why_null": "Values of youngs_modulus_gpa, bulk_modulus_gpa and shear_modulus_gpa that aren't known to be sound are left out."}, "run_times": ["melt and quench on a learned NEP in LAMMPS, and an anneal on PET-MAD-S 1.6, of which only 4 hot melts are used here, 6 runs (100 atoms): 1,112 to 1,194 s each on 4 vCPUs (AMD EPYC).", "r²SCAN+rVV10 dynamics in the DFT code, for one of a quench's four stages, 16 runs (100 atoms): 191 to 262 s each on one H100.", "r²SCAN+rVV10 relaxation, 4 runs (100 atoms): 263 to 626 s each on 8 vCPUs (Intel Xeon).", "r²SCAN optical spectrum and HSE06 levels in the DFT code, 4 runs (100 atoms): 149 to 152 s each on 16 vCPUs (AMD EPYC).", "r²SCAN+rVV10 elastic constants in the DFT code, with the ions' moves proposed by the learned potential PET-MAD-S 1.6, 4 runs (100 atoms): 198 to 487 s each on 16 vCPUs (AMD EPYC, Intel Xeon).", "r²SCAN response to a field in the DFT code, 4 runs (100 atoms): 21 to 40 s each on one H100.", "r²SCAN+rVV10 force constants in the DFT code, along moves proposed by the learned potential PET-MAD-S 1.6, 4 runs (100 atoms): 133 to 285 s each on 16 vCPUs (AMD EPYC)."]}